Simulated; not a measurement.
{"formula": "BaTiO3", "space_group": "P4mm", "property": "point defect", "of": {"defect": "interstitial H"}, "method": {"name": "HSE06 supercell at one k-point, with the atoms relaxed from where r²SCAN left them after a search in PBEsol, and corrected for its size, with r²SCAN's changes of energy in a larger supercell of 130 atoms", "program": "VASP 6.6.1, with our DFT code for the band gap and the permittivities, and pydefect 0.10.1 for the correction", "known_error": "Hydrogen's levels were 0.09 eV from measured ones on average in eight semiconductors, though in wide gaps it came out deep where a shallow state is also seen; those tests had no larger supercell and no relaxation in the hybrid."}, "notes": ["Charges from +1 to −1 were calculated, in a supercell of 60 atoms whose images lie 9.8 Å apart. There, at one mean-value k-point, away from Γ, VASP relaxed 16 defect structures with PBEsol, and then, with r²SCAN, the best at each charge that the defect held. A relaxation stops, often at its first step in the second functional, once it is predicted to gain under 4 meV more in the first or 8 meV in the second, and that gain is counted. One that runs out of steps may have up to 50 meV left. The size correction (after Kumagai and Oba) uses a static permittivity taken as 21 to over 200 by axis. In our DFT code's perturbation theory with r²SCAN a polar vibration is imaginary, at 129i cm⁻¹, so the crystal has no static permittivity of its own, and that vibration is taken as real and very soft.", "Only its likeliest places were calculated, so a lower one may have been missed. Only the nearest neighbours are listed, so longer bonds may be left out.", "A shallow level's depth isn't the hybrid's own, since the model takes its mass and permittivity from the study in r²SCAN. In such a compound of Ti, HSE06's gap may be too wide as well as too narrow, and the levels' depths err with it.", "The remaining notes are on the crystal's structure and ground state.", "The gap in r²SCAN is typically 20 to 30% too narrow, by our tests."], "caution": "Some of these results are doubtful; see the notes after them.", "structure": {"cell": {"a": 3.972, "c": 4.113}, "sites": [["Ba", "1a", 0, 0, 0], ["Ti", "1b", 0.5, 0.5, 0.4819], ["O", "1b", 0.5, 0.5, 0.0391], ["O", "2c", 0.5, 0, 0.5222]], "relaxed_in": "r²SCAN", "starting_structure": "a measured one from the Crystallography Open Database"}, "values": {"host_band_gap_eV": 3.35, "stable_charges": [1, 0], "transition_levels": [{"charges": "+1/0", "above_valence_band_eV": 3.35, "below_conduction_band_eV": 0.0, "kind": "shallow donor"}]}, "ground_state": {"method": "r²SCAN", "program": "our DFT code", "energy_above_hull_meV_per_atom": 0, "magnetic_order": "none"}, "notes_on_the_results": {"notes": ["By its imaginary polar vibration the perfect crystal would distort at 0 K, and these numbers are for the undistorted form.", "VASP then relaxed the perfect cell and three of the defect's structures in HSE06, on the same lattice. The perfect cell's atoms moved by up to 0.02 Å, which gained 0.09 eV, and the defect's structures were given the same moves beforehand. The valence-band top is the perfect cell's highest level, moved by r²SCAN's step from its k-point to the true top. The gap of 3.35 eV is HSE06's by our DFT code on r²SCAN's structure, plus the 0.04 eV by which relaxing widened it at the cell's k-point.", "With r²SCAN, VASP also relaxed the states that are stable or nearly so in a larger supercell, of 130 atoms whose images lie 12.6 Å apart, and corrected them likewise. That changed their energies by −0.04 eV at +1. HSE06 wasn't run in that cell, and its energies at those charges are given the same changes.", "As the Fermi level rises through the gap, the defect's charge goes from +1 to 0. (+1/0) is shallow: no deeper state of its electron was found, and a hydrogen-like model with a calculated band mass of 0.67 free-electron masses binds it by under 0.01 eV. No negative state was found to be stable in the gap.", "Counting from the valence-band top, the study from r²SCAN's energies, in HSE06's gap of 3.31 eV on r²SCAN's structure, has (+1/0) shallow, under 0.01 eV from the conduction-band bottom by a hydrogen-like model.", "At a charge of +1, it has 1 O at 0.96 Å.", "In HSE06 some of the charge is in a band at a charge of 0, so that state is left out.", "The defect's own relaxation in HSE06 gained 0.03 eV at +1 and 0.03 eV at −1.", "From H₂ gas at 1000 K and 1 bar, whatever else that would form, H⁺ costs −1.43 eV with the Fermi level at the valence-band top.", "These further numbers aren't settled. A state at a charge of 0 isn't counted, since some of the charge is in a band. If it is counted, then by HSE06's own states, at +1, 0 and −1, (+1/0) lies 0.04 eV inside the conduction band. The energy of so spread an electron depends on the cell. At its one k-point, the perfect crystal's lowest empty level lies 0.29 eV above the conduction-band bottom, and the electron gains up to 0.17 eV by exchange with itself.", "Another form of this crystal is 2 meV per atom lower, so this one may be unstable to a distortion that this supercell can't hold."]}, "run_times": {"this_property": ["Our DFT code, r²SCAN single point (5 atoms, 128 k-points): 5 s on 4 vCPUs (AMD EPYC).", "Our DFT code, HSE06 single point (5 atoms, 128 k-points): 11 s on 16 vCPUs (AMD EPYC).", "Our DFT code, r²SCAN single point with band energies (5 atoms, 250 k-points, bands at 4 k-points): 5 s on 4 vCPUs (AMD EPYC).", "Our DFT code, r²SCAN DFPT Γ-point phonons, permittivity and Born charges with their ground state (5 atoms, 250 k-points, further k-points of its own for the field's response): 31 s on 4 vCPUs (Intel Xeon).", "pydefect, finite-size charge corrections, 23 runs: 2 to 4 s each on 4 vCPUs, summing to 59 s.", "Its runs, timed or not, include those on the perfect crystal, and the semilocal search for the defect's structures."]}}